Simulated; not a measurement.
{"formula": "SrHg2O2Cl2", "space_group": "P2_1/c", "property": "spin–orbit splittings at the band edges", "method": {"name": "r²SCAN with spin–orbit coupling", "program": "dft", "known_error": "In our tests on 11 semiconductors with no atom heavier than tellurium, r²SCAN's split-off energies were typically 5% under the measured ones (in Carrier and Wei, arXiv:cond-mat/0403409), while its gaps are usually too narrow, and its spin splittings have had only one test against measurement (Sakano et al., arXiv:1205.3005)."}, "notes": ["The bands, and so the gap, were made self-consistent with spin–orbit coupling, with no atom moved.", "The crystal has an inversion, which with time reversal keeps every level twofold, so no band's spins are split.", "Coordinates of k are in the reciprocal axes of the conventional cell.", "The remaining notes are on the crystal's structure and ground state.", "The gap in r²SCAN is typically 20 to 30% too narrow, by our tests."], "structure": {"cell": {"a": 8.297, "b": 7.104, "c": 11.599, "beta": 122.3}, "sites": [["Sr", "4e", 0.1525, 0.1236, 0.3754], ["Hg", "4e", 0.2331, 0.5628, 0.6054], ["Hg", "4e", 0.3968, 0.6695, 0.3657], ["O", "4e", 0.1521, 0.6826, 0.7289], ["O", "4e", 0.3268, 0.0768, 0.9975], ["Cl", "4e", 0.0925, 0.1776, 0.6273], ["Cl", "4e", 0.4572, 0.6028, 0.1136]], "relaxed_in": "r²SCAN", "starting_structure": "a calculated one from the Materials Project"}, "values": {"r²SCAN_gap_without_the_coupling_eV": 2.18, "r²SCAN_gap_with_the_coupling_eV": 2.15, "valence_top_at": "near k = (0.5, 0.17, 0)", "conduction_bottom_at": "Γ", "valence_spin_splitting_meV": 0, "valence_spin_splitting_coefficient_α_eV_Å": 0, "conduction_spin_splitting_meV": 0, "conduction_spin_splitting_coefficient_α_eV_Å": 0}, "ground_state": {"method": "r²SCAN", "program": "dft", "energy_above_hull_meV_per_atom": 0, "magnetic_order": "none"}, "notes_on_the_results": {"notes": ["Without the coupling, neither edge is a threefold level that lies clear of the other bands, so no split-off energy is given."]}, "run_times": {"this_property": ["r²SCAN+SOC single point with band energies (28 atoms, 18 k-points, with a search for the band edges): 75 min on 16 vCPUs (AMD EPYC)."]}}